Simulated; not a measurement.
{"formula": "Fe4Pd5Pt4", "space_group": "I4/m", "property": "band gap", "method": {"name": "HSE06, without phonons or spin–orbit coupling", "program": "dft", "known_error": "In our tests HSE06 closed several narrow gaps, of up to 0.3 eV, and an optical one of 0.75 eV. A zero can also be false where the real crystal has a lower symmetry."}, "notes": ["The remaining notes are on the crystal's structure and ground state.", "r²SCAN puts the magnetic metals Cr, Fe and Co too low in energy beside many of their compounds, so one that has been made can seem unstable, most of all where that element is among its competing phases.", "r²SCAN can give a metal moments that are too large, or that the real one lacks, and can choose the wrong order."], "values": {"band_gap_eV": 0.0}, "structure": {"cell": {"a": 9.707, "c": 3.974}, "sites": [["Fe", "8h", 0.1391, 0.2341, 0], ["Pd", "2a", 0, 0, 0], ["Pd", "8h", 0.3108, 0.4418, 0], ["Pt", "8h", 0.0912, 0.6209, 0]], "relaxed_in": "r²SCAN", "starting_structure": "a calculated one from the Alexandria database"}, "ground_state": {"method": "r²SCAN", "program": "dft", "energy_above_hull_meV_per_atom": 14, "band_gap_eV": 0.0, "band_gap_with_spin_orbit_eV": 0.0, "magnetic_order": "ferromagnetic"}, "notes_on_the_results": {"notes": ["Neither spin has a gap at the Fermi level in HSE06."]}, "run_times": {"this_property": ["HSE06 single point with band energies (13 atoms, 81 k-points, bands at 15 k-points, spin-polarised): 90 s on 16 vCPUs (AMD EPYC).", "HSE06 single point (13 atoms, 81 k-points, spin-polarised): 69 s on 16 vCPUs (AMD EPYC).", "Together these used 42 vCPU-minutes."]}}